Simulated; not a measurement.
{"formula": "C2H8Co2O8P2", "space_group": "P2_1/c", "property": "effective masses", "method": {"name": "r²SCAN+rVV10 without spin–orbit coupling or phonons, as the bare bands' conductivity masses, averaged over each edge's carriers at 300 K", "program": "The DFT code and BoltzTraP2 26.3.1", "known_error": "We have no test on magnets or on bands as narrow as its electrons' and holes', whose masses depend strongly on the functional, and whose real carriers often hop as small polarons."}, "notes": ["A carrier's mass is the harmonic mean over directions.", "The distance to the next band is the least at one k-point, among the states within 0.1 eV of the edge.", "The moments are held in their order, which a real crystal may have lost at 300 K. Another order, even of nearly the same energy, can halve or double a heavy mass.", "Values are capped at 50 mₑ. A heavier mass is only rough, and the interpolation's noise can make it far too light.", "The remaining notes are on the crystal's structure and ground state.", "Without a U, the gap in r²SCAN+rVV10 of a compound with moments on an open d shell can be several times too narrow.", "r²SCAN+rVV10 can choose the wrong magnetic order, or give one to a crystal that really has none."], "caution": "Some of these results are doubtful; see the notes after them.", "values": {"electron_mass_mₑ": 45, "electron_masses_by_direction_mₑ": {"along a": 16, "normal to the ab plane": "over 50", "along b": "over 50"}, "electron_density_of_states_mass_mₑ": 23, "effective_density_of_conduction_states_at_300_K_per_cm3": 2.8e+21, "conduction_bottom_at": "Γ", "distance_to_the_next_conduction_band_of_its_spin_eV": 0.0, "hole_mass_mₑ": 6.6, "hole_masses_by_direction_mₑ": {"along a": 4.0, "along b": 4.9, "normal to the ab plane": "over 50"}, "hole_density_of_states_mass_mₑ": 7.5, "effective_density_of_valence_states_at_300_K_per_cm3": 5.2e+20, "valence_top_at": "Γ", "distance_to_the_next_valence_band_of_its_spin_eV": 0.0}, "structure": {"cell": {"a": 5.633, "b": 4.733, "c": 15.357, "beta": 101.92}, "sites": [["Co", "4e", 0.2417, 0.1046, 0.2337], ["H", "4e", 0.0474, 0.5324, 0.1391], ["H", "4e", 0.233, 0.5532, 0.5054], ["H", "4e", 0.3234, 0.5343, 0.1392], ["H", "4e", 0.3515, 0.2759, 0.9818], ["C", "4e", 0.3734, 0.0475, 0.9762], ["P", "4e", 0.3108, 0.5356, 0.3597], ["O", "4e", 0.0682, 0.1125, 0.8166], ["O", "4e", 0.1829, 0.09, 0.6337], ["O", "4e", 0.3059, 0.6481, 0.8469], ["O", "4e", 0.4943, 0.6138, 0.6829]], "relaxed_in": "r²SCAN+rVV10", "starting_structure": "a measured one from the Crystallography Open Database"}, "ground_state": {"method": "r²SCAN+rVV10", "program": "dft", "energy_above_hull_meV_per_atom": 43, "magnetic_order": "antiferromagnetic"}, "notes_on_the_results": {"notes": ["Electrons, whose edge lies at Γ: 15.7 mₑ along a, 610 normal to the ab plane and 810 along b, with a harmonic mean of 45.0. Their density-of-states mass, with all bands and valleys, is 23.0 mₑ. At the edge's own wavevector, the next band of its spin lies 0.02 eV higher. Among the states within 0.1 eV of the edge, that vertical distance falls to zero.", "Holes, whose edge lies at Γ: 3.95 mₑ along a, 4.92 along b and 1200 normal to the ab plane, with a harmonic mean of 6.56. Their density-of-states mass, with all bands and valleys, is 7.54 mₑ. At the edge's own wavevector, the next band of its spin lies 0.01 eV lower. Among the states within 0.1 eV of the edge, that vertical distance falls to zero.", "The gap of these bands, 1.71 eV, is well under HSE06's, 4.72, but HSE06 can overstate the gaps of such compounds, so either may be the nearer."]}, "run_times": {"this_property": ["r²SCAN+rVV10 single point with band energies, 4 runs (44 atoms, 100 k-points, spin-polarised): from 54 s (bands at 71 k-points) to 1.8 min (bands at 320 k-points) on 16 vCPUs (AMD EPYC), summing to 5.5 min.", "BoltzTraP2, band interpolation and Boltzmann transport (44 atoms, 12 bands, 285 irreducible k-points): 6 s on 4 vCPUs (AMD EPYC).", "Together these used 88 vCPU-minutes."]}}